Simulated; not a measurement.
{"formula": "Y6GeTe2Se3", "space_group": "C2/m", "property": "plasma frequency and Fermi velocity", "method": {"name": "r²SCAN+rVV10", "program": "The DFT code and BoltzTraP2 26.3.1", "known_error": "In our tests on 28 metals, its plasma frequencies missed the measured ones by 13% in the median and were mostly too high, most of all in the magnets Fe and FeSn, at 1.7 and 2.6 times the measured."}, "notes": ["BoltzTraP2 interpolated the bands from 1550 irreducible k-points. The sums over the Fermi surface are at 300 K, without spin–orbit coupling. The plasma frequency is Drude's, unscreened. All electrons are taken to have one mean free path λ, which isn't calculated. Correlations that make electrons heavier are left out."], "structure": {"cell": {"a": 7.275, "b": 12.574, "c": 7.18, "beta": 109.62}, "sites": [["Y", "4i", 0.2179, 0, 0.7358], ["Y", "8j", 0.2389, 0.1536, 0.2588], ["Ge", "2a", 0, 0, 0], ["Te", "4g", 0, 0.335, 0], ["Se", "2d", 0, 0.5, 0.5], ["Se", "4h", 0, 0.176, 0.5]], "relaxed_in": "r²SCAN+rVV10", "starting_structure": "a calculated one from the Alexandria database"}, "values": {"plasma_frequency_eV": 3.45, "rms_fermi_velocity_1e5_m_per_s": 5.54, "resistivity_times_mean_free_path_1e-16_ohm_m2": 23.8, "lowest_plasma_frequency_eV": 3.3, "highest_plasma_frequency_eV": 3.7, "resistivity_times_mean_free_path_along_best_axis_1e-16_ohm_m2": 21.5, "resistivity_times_mean_free_path_along_worst_axis_1e-16_ohm_m2": 26.3}, "ground_state": {"method": "r²SCAN+rVV10", "program": "dft", "energy_above_hull_meV_per_atom": 28, "magnetic_order": "none"}, "notes_on_the_results": {"notes": ["The plasma frequency is 3.70 eV at 14° from the normal to the ab plane, 3.35 along b and 3.30 at 14° from a, with a root mean square of 3.45. On their own k-mesh, these sums have 0.38 states per eV and atom at the Fermi level.", "The resistivity times λ is 21.5 × 10⁻¹⁶ Ω m² at 16° from [101], 24.3 along b and 26.3 at 15° from [10−1], with a harmonic mean of 23.8."]}, "run_times": {"this_property": ["r²SCAN+rVV10 single point with band energies, 7 runs (12 atoms, 160 k-points): from 15 s (bands at 88 k-points) to 70 s (bands at 1,550 k-points) on 16 vCPUs (AMD EPYC), summing to 4.2 min.", "BoltzTraP2, band interpolation and Boltzmann transport, 4 runs (12 atoms, 6 bands): from 5 s (88 irreducible k-points) to 12 s (1,550 irreducible k-points) on 4 vCPUs (AMD EPYC), summing to 28 s.", "Together these used 69 vCPU-minutes."]}}